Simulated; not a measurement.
{"step": "CH3C(CH2)CH3* → CH3CCH3* + CH2*", "face": "tetragonal WSi₂(112)", "about": "Part of a network of reactions for the thermal atomic layer deposition of WSi2 on itself. The slab was cut from the crystal at rev-vdW-DF2's lattice (a = 3.226, c = 7.858 Å), and is 8.4 Å thick, with its lowest 57% of atoms held and Si outermost. In rev-vdW-DF2 it had the lowest surface energy of 19 endings of 9 low-index faces that aren't polar, each in its smallest cell, at chemical potentials midway between those of the film's equilibria with its two neighbouring solids. In rev-vdW-DF2's tests of this slab with Cl, CO and an adatom, a finer k-mesh than the energies' moved an energy of adsorption by up to 0.005 eV (0.3%), a wider cell (where the site was the same) by 0.04 eV (2.4%), and more held layers by 0.09 eV (5.5%), where the percentages are of those energies' mean size. Its outer atoms shift off their symmetric places, in patterns that lie within 0.02 eV a cell of one another. The film is taken to be this form of the crystal, though it may grow in another, or be amorphous.", "method": "Plane-wave PAW DFT in our DFT code. rev-vdW-DF2 made the structures and vibrations, from starts that learned potentials proposed, and r²SCAN+rVV10, optB88-vdW and RPBE are single points on those structures. optB88-vdW is close kin to rev-vdW-DF2, so their agreement shows little, and RPBE has no dispersion, so it binds large fragments too weakly. A star marks what is adsorbed. Each fragment is alone in its cell on a clean face, where a film that grows is crowded and rough. Energies are electronic, with no zero-point energy unless they say so. The slab is W24Si60, with its lowest 48 atoms held, in a cell of 1.24 nm² by 25 Å, with a dipole correction. Its k-mesh is 2×2 shifted for structures and 3×3 for energies, which are extrapolated from a Gaussian smearing of 0.2 eV. Each energy had a search for lower electronic states. rev-vdW-DF2's also tested for a magnet, and the other methods have spin only where it found one. Wavenumbers are with the slab held still, so by the reduced mass the stretch of a bond to one of its atoms is too low, by up to about half where that atom is much the lighter. Reactants and products are each at their lowest found, and apart, from runs that aren't among those timed here. Free molecules and solids were relaxed in rev-vdW-DF2 too, in cells and meshes of their own, and each method has one cutoff for them and the slab. Atoms count as bonded within 1.22 times the sum of their covalent radii plus 0.1 Å, and hollows of different stacking aren't told apart.", "search": "The learned potential PET-MAD began 18 scans and 40 guesses with the bonds half made, and refined the lowest, which it also tried at 24 other places. Another learned potential climbed from 32 copies of the lowest tops. DFT tried 3 of the lowest paths, and a lower one may exist. Moves between sites and conformers are taken to be faster than the step. One calculator jumped between all these structures, which is the likely cause of any warning on its trajectory's energy.", "known_errors": ["Against 15 barriers of small molecules on Ru, Rh, Ir and NiAl, derived from measurements (three are those of functionals that match molecular beams, one of them RPBE), the mean absolute error was 0.41 eV (46% of the mean size) in rev-vdW-DF2, 0.50 (55%) in r²SCAN+rVV10, 0.35 (39%) in optB88-vdW and 0.16 (18%) in RPBE. On average rev-vdW-DF2 put the 7 from the gas 0.56 eV (77%) too low, the 5 splittings on the surface 0.29 eV (31%) too low and the 3 recombinations 0.28 eV (22%) too high. In rev-vdW-DF2, 29 differences between them of over 0.2 eV (0.87 on average) were 58% off, and 86% had the right sign. So rev-vdW-DF2 missed our pass mark (0.2 eV and 25%, with differences under 50% off and 85% right in sign). RPBE met it. Trends between faces are barely tested. No measured case had a halogen, a precursor or a large ligand, or was on Mo or a silicide.", "A random 162 steps were searched again on PET-MAD alone, about three times as hard and from another seed. In rev-vdW-DF2 its top was over 0.1 eV lower (about 14% of a typical barrier) in 24, and that much higher in 11. Only 10 of the lower ones were converged saddles that lead to the products, and those were at most 0.5 eV lower.", "As a test of the program alone, VASP made r²SCAN+rVV10 single points on the same structures for 1099 steps of smaller fragments without spin. Its barriers differed from our DFT code's by a mean 0.004 eV (0.6% of their mean size), and by at most 0.03."], "outcome": "The top is a saddle that was converged on DFT's forces, with a negative curvature along its mode. DFT relaxations from its two sides gave the structures before and after it. Those could stop at 0.05 eV/Å, so either may be a shelf and no true minimum.", "top_above_the_reactants_eV": {"rev-vdW-DF2": 1.58, "r²SCAN+rVV10": 1.69, "optB88-vdW": 1.58, "RPBE": 1.58, "range": "0.11 eV, 7% of their mean size (0.11 eV without RPBE)"}, "top_above_the_free_molecule_eV": {"rev-vdW-DF2": 0.33, "r²SCAN+rVV10": 0.26, "optB88-vdW": 0.32, "RPBE": 1.29, "range": "1.03 eV, 187% of their mean size (0.07 eV without RPBE)", "signs": "agree"}, "reaction_energy_eV": {"rev-vdW-DF2": 0.33, "r²SCAN+rVV10": 0.27, "optB88-vdW": 0.34, "RPBE": 0.41, "range": "0.14 eV, 41% of their mean size (0.07 eV without RPBE)", "signs": "agree"}, "rates": {"about": "By transition-state theory, at kT/h over the highest in free energy of the top and the two sides, with no tunnelling, diffusion or count of equivalent paths. Where two fragments meet, a constant is per site, and is to be multiplied by both coverages. The adsorbate's atoms vibrate harmonically on a rigid slab, with imaginary modes and those under 50 cm⁻¹ raised to that, which understates the entropy of what is loosely bound.", "°C": [200, 300, 400], "forward": {"rev-vdW-DF2_zero_point_change_to_the_top_eV": -0.11, "rev-vdW-DF2_prefactor_over_the_top_at_300_°C_per_s": "1.6e+13", "log10_rate_constant_per_s": {"rev-vdW-DF2": [-2.6, 0.2, 2.2], "r²SCAN+rVV10": [-3.7, -0.7, 1.5], "optB88-vdW": [-2.6, 0.3, 2.3], "RPBE": [-2.6, 0.2, 2.2], "range": [1.1, 1.0, 0.8], "range_without_RPBE": [1.1, 1.0, 0.8]}}, "backward": {"rev-vdW-DF2_zero_point_change_to_the_top_eV": -0.04, "rev-vdW-DF2_prefactor_over_the_top_at_300_°C_per_s": "1.7e+13", "log10_rate_constant_per_s": {"rev-vdW-DF2": [0.3, 2.6, 4.2], "r²SCAN+rVV10": [-1.5, 1.1, 3.0], "optB88-vdW": [0.5, 2.8, 4.4], "RPBE": [1.1, 3.3, 4.8], "range": [2.6, 2.2, 1.8], "range_without_RPBE": [2.0, 1.7, 1.4]}}, "from_the_gas": {"about": "Of an ideal gas that is trapped at every collision, and then either leaves or takes this step, on 15 sites a nm².", "collisions_per_site_and_s_at_10_Pa": [11000.0, 9800.0, 9000.0], "log10_chance_per_collision": {"rev-vdW-DF2": [-7.9, -7.2, -6.7], "r²SCAN+rVV10": [-7.2, -6.6, -6.2], "optB88-vdW": [-7.8, -7.1, -6.7], "RPBE": [-18.1, -15.7, -13.9], "range": [10.9, 9.1, 7.7], "range_without_RPBE": [0.7, 0.6, 0.5]}}}, "in_rev-vdW-DF2": {"apart": {"CH3C(CH2)CH3*": "C to 1 Si (×2)", "CH2*": "C to 2 Si", "CH3CCH3*": "C to 2 Si"}, "along_the_path": {"before": {"eV_against_the_top_on_the_structures_mesh": -1.56, "parting_C1–C4_Å": 1.55, "bonded": "C to 1 Si (×2)"}, "top": {"eV_against_the_top_on_the_structures_mesh": 0.0, "parting_C1–C4_Å": 2.28, "bonded": "C to 2 Si; C to 1 Si"}, "after": {"eV_against_the_top_on_the_structures_mesh": -1.11, "parting_C1–C4_Å": 4.6, "bonded": "C to 2 Si (×2)"}}, "at_the_top": {"bonds_to_the_slab_Å": {"C1–Si(s)": [1.95, 2.15], "C4–Si(s)": [1.88]}, "own_bonds_Å": {"C4–C5": 1.5, "C4–C9": 1.5}, "bader_charge_e": -1.47, "bader_charges_e": {"C1": -1.01, "C4": -0.67, "C5": 0.01, "C9": 0.02}, "work_function_eV": {"clean": 4.63, "with_it": 4.08}, "largest_move_of_a_slab_atom_Å": 0.21, "wavenumbers_cm-1": "500i 87 110 145 206 212 244 274 290 345 472 513 658 789 882 898 918 958 1003 1154 1168 1271 1334 1347 1406 1407 1426 1428 2885 2891 2939 2940 2964 2984 2986 3077", "structure_Å": "C1 0.00 0.00 1.11; H2 0.88 0.64 1.24; H3 -0.60 -0.17 2.02; C4 1.55 -1.49 1.88; C5 0.72 -2.48 2.63; H6 -0.07 -2.93 2.00; H7 0.26 -2.03 3.52; H8 1.36 -3.32 2.98; C9 2.42 -0.62 2.74; H10 1.84 -0.15 3.56; H11 3.20 -1.23 3.22; H12 2.94 0.17 2.17; Si(s) -0.64 -1.08 -0.38; Si(s) -1.15 1.46 0.05; Si(s) 2.08 -1.81 0.11"}}, "notes": ["No barrier was sought between the gas and its adsorbed state."], "doubts": ["Some of these results are doubtful; see the notes after them."], "notes_on_the_results": {"doubts": ["CH2* moves distant atoms of the slab by up to 0.41 Å, so its energy may include a change of the face itself."]}, "run_times": ["a search for a fragment's poses with the learned potential PET-MAD (96 atoms): 698 s on 16 vCPUs (Intel Xeon).", "a search for a step's saddles with the learned potential PET-MAD (96 atoms): 516 s on 16 vCPUs (Intel Xeon).", "rev-vdW-DF2 search for a saddle and its ends in our DFT code, with the learned potential PET-MAD choosing the steps, 2 runs (96 atoms): 476 to 684 s each on 16 vCPUs (AMD EPYC).", "rev-vdW-DF2 relaxation of a slab in our DFT code (84 atoms): 26 s on 16 vCPUs (AMD EPYC).", "rev-vdW-DF2 single point on a slab in our DFT code, with a search for lower electronic states, 3 runs (84 to 96 atoms): 16 to 180 s each on 16 vCPUs (AMD EPYC).", "r²SCAN+rVV10 single point on a slab in our DFT code, with a search for lower electronic states, 2 runs (84 to 96 atoms): 82 to 188 s each on 16 vCPUs (AMD EPYC, Intel Xeon).", "optB88-vdW single point on a slab in our DFT code, with a search for lower electronic states, 2 runs (84 to 96 atoms): 29 to 121 s each on 16 vCPUs (AMD EPYC, Intel Xeon).", "RPBE single point on a slab in our DFT code, with a search for lower electronic states, 2 runs (84 to 96 atoms): 19 to 59 s each on 16 vCPUs (AMD EPYC, Intel Xeon).", "searches for saddles and their ends with a learned potential, and not DFT (96 atoms): 24 s on one shared H100.", "rev-vdW-DF2 force constants of an adsorbate by finite differences in our DFT code, 2 runs (96 atoms): 750 to 992 s each on 16 vCPUs (AMD EPYC, Intel Xeon)."]}